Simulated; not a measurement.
{"formula": "AgCrUS4", "space_group": "Imma", "property": "magnetic ground state among collinear orders", "method": {"name": "r²SCAN", "program": "dft", "known_error": "On compounds of Ce, Yb and the actinides in our tests, it told rightly whether a magnet has a net moment or is an antiferromagnet in 29 of 41, and gave moments to 30 of 43 that have no magnetic order. Its competing phases and elements may have used any of our builds. Put on one zero, their energies agreed within 0.13 meV per atom in nine of ten, but about one magnetic run in fifty ended in another state."}, "notes": ["The moments are spins alone, and a site's is that within a sphere whose radius is about 0.4 of its atom's shortest bond.", "A label such as S1 counts that element's sites, in the structure's order.", "The values with spin–orbit coupling rest on a further run, with no atom moved and the spins started along c. All the others leave it out. A small change in an actinide's spin doesn't show that the coupling matters little.", "The polarisation is averaged over about 0.1 eV.", "A partly filled 5f shell has several states in r²SCAN, and a calculation can end in one that is up to 0.1 eV per atom above the lowest, with another gap and another ranking of the magnetic orders.", "The moments on uranium are the spins alone, without the orbital moment, which opposes the spin and is usually as large or larger. The real moments on uranium, and their order, may be quite different, or they may vanish.", "r²SCAN can give a metal moments that are too large, or that the real one lacks, and can choose the wrong order."], "caution": "Some of these results are doubtful; see the notes after them.", "values": {"magnetic_order": "ferromagnetic", "kind_of_order_is_decided_in_this_method": true, "net_moment_μB_per_formula_unit": 5.0, "magnetisation_T": 0.38, "site_moments_μB": {"Cr": 2.83, "U": 1.94, "S1": -0.08, "S2": -0.07}, "spin_polarisation_at_fermi_level_percent": 100, "whole_band_gap_of_the_insulating_spin_eV": 2.01, "with_spin_orbit": {"sizes_of_spin_moments_μB": {"Cr": 2.84, "U": 1.81}, "net_spin_moment_μB_per_formula_unit": 4.91}, "without_it_on_the_same_k_points": {"sizes_of_spin_moments_μB": {"Cr": 2.83, "U": 1.94}, "net_spin_moment_μB_per_formula_unit": 5.0}, "list_of_orders": [{"order": "parallel spins", "energy_meV_per_magnetic_atom": 0}, {"order": "spins opposed in half of the Cr–Cr pairs at 3.66 Å, 1/4 of the Cr–U pairs at 3.77 Å and half of the U–U pairs at 4.03 Å", "energy_meV_per_magnetic_atom": 19.4}, {"order": "spins opposed in none of the Cr–Cr pairs at 3.66 Å, 1/4 of the Cr–U pairs at 3.77 Å and half of the U–U pairs at 4.03 Å", "energy_meV_per_magnetic_atom": 24}, {"order": "spins opposed in all of the Cr–Cr pairs at 3.66 Å, half of the Cr–U pairs at 3.77 Å and none of the U–U pairs at 4.03 Å", "energy_meV_per_magnetic_atom": 34}, {"order": "Cr opposed to U (spins opposed in none of the Cr–Cr pairs at 3.66 Å, all of the Cr–U pairs at 3.77 Å and none of the U–U pairs at 4.03 Å)", "energy_meV_per_magnetic_atom": 62}]}, "structure": {"cell": {"a": 7.323, "b": 8.092, "c": 10.322}, "sites": [["Ag", "4e", 0, 0.25, 0.6618], ["Cr", "4c", 0.25, 0.25, 0.25], ["U", "4a", 0, 0, 0], ["S", "8h", 0, 0.0478, 0.2574], ["S", "8i", 0.2429, 0.25, 0.012]], "relaxed_in": "r²SCAN", "starting_structure": "a calculated one from the Alexandria database"}, "ground_state": {"method": "r²SCAN", "program": "dft", "energy_above_hull_meV_per_atom": 27}, "notes_on_the_results": {"notes": ["By their coarse meshes of k-points, the list's energies can be several meV off.", "This is the lowest state found from 11 collinear starts. The list's distances and energies, per Cr or U atom, are from rougher runs with fewer k-points, on the structure relaxed from parallel spins. With the two compared states relaxed and with the full k-points, the best other state lies 19.6 meV per Cr or U atom higher. The gap depends on the magnetic order: on the k-points of the final runs in r²SCAN, an order with opposed spins at +19.6 meV per Cr or U atom has a gap of about 0.3 eV, where the given order has none. The list leaves out further states, from +27 up.", "It is a half-metal, with its gap in the minority spin. r²SCAN puts the filled 5f levels of uranium too high and the empty ones too low, which can close a gap, and then makes its magnetic order and spin polarisation unreliable.", "The ground state's bands, in r²SCAN, touch or overlap only slightly, and that functional can close a real gap.", "Spin–orbit coupling takes the ground state's density of states at the Fermi level from 0.06 to 0.09 per eV per atom."]}}